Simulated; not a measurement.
{"formula": "NaCu3Ru4O12", "space_group": "Im-3", "property": "magnetic ground state among collinear orders", "method": {"name": "r²SCAN+U (U = 3 eV on Cu)", "program": "dft", "known_error": "It can choose the wrong order, or give one to a crystal that really has none, and on three antiferromagnets of divalent Cu in our tests, r²SCAN with a U made the strongest coupling 1.3 to 1.9 times the measured one. Its competing phases and elements may have used one too. Put on one zero, their energies agreed within 0.13 meV per atom in nine of ten, but about one magnetic run in fifty ended in another state."}, "notes": ["The moments are spins alone, and a site's is that within a sphere whose radius is about 0.4 of its atom's shortest bond. That holds only a third to three quarters of a 4d or 5d ion's spin."], "caution": "Some of these results are doubtful; see the notes after them.", "structure": {"cell": {"a": 7.396}, "sites": [["Na", "2a", 0, 0, 0], ["Cu", "6b", 0, 0.5, 0.5], ["Ru", "8c", 0.25, 0.25, 0.25], ["O", "24g", 0, 0.1776, 0.3099]], "relaxed_in": "r²SCAN+U (U = 3 eV on Cu)", "starting_structure": "a measured one from the Crystallography Open Database"}, "values": {"magnetic_order": "ferrimagnetic", "kind_of_order_is_decided_in_this_method": true, "net_moment_μB_per_formula_unit": 6.0, "magnetisation_T": 0.35, "site_moments_μB": {"Cu": -0.54, "Ru": 1.12, "O": 0.13}, "spin_polarisation_at_fermi_level_percent": -100, "whole_band_gap_of_the_insulating_spin_eV": 0.94, "list_of_orders": [{"order": "the ground state's order (spins opposed in all of the Cu–Ru pairs at 3.20 Å and none of the Ru–Ru pairs at 3.70 Å)", "energy_meV_per_magnetic_atom": 0}, {"order": "spins opposed in 2/3 of the Cu–Ru pairs at 3.20 Å and none of the Ru–Ru pairs at 3.70 Å", "energy_meV_per_magnetic_atom": 21}, {"order": "the ground state's order (spins opposed in all of the Cu–Ru pairs at 3.20 Å and none of the Ru–Ru pairs at 3.70 Å) with other moments on Ru", "energy_meV_per_magnetic_atom": 27}]}, "measured": ["Measurements find no magnetic order (a Pauli paramagnet; quoted by Krimmel et al., Physical Review B, 2009)."], "ground_state": {"method": "r²SCAN+U", "program": "dft", "energy_above_hull_meV_per_atom": 5}, "notes_on_the_results": {"notes": ["By their coarse meshes of k-points, the list's energies can be several meV off.", "The polarisation is averaged over about 0.1 eV, and is negative since it favours the minority spin.", "Spins are opposed in all of the Cu–Ru pairs at 3.20 Å and in none of the Cu–Cu pairs at 3.70 Å.", "This is the lowest state found from 15 collinear starts. The list's distances and energies, per Cu or Ru atom, are from rougher runs with fewer k-points, on the structure relaxed from parallel spins. Some spins of a parallel start turned over by themselves, so there is no relaxed parallel state to compare with. The list leaves out further states, from +35 up.", "The electrons with a U may settle in several states, and this is the lowest that a search found in this cell.", "It is a half-metal, with its gap in the majority spin.", "The crystal comes out as a metal with its U, which suits insulators: a U favours moments, and an order of charges or orbitals that would open a gap can be missed.", "The ground state leaves out spin–orbit coupling, which is strong on Ru, and can change or remove the moments, and with them the order and any gap."]}}